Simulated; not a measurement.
{"subject": "Diffusion of one Mo adatom on W(110) with Mo in a quarter of its top layer", "series": ["Adatoms on W(110) with Mo in a quarter of its top layer, in which the adatom changes", "Mo adatoms on W(110), with a solute in a quarter of its top layer, in which the solute changes"], "substrate": "The cell has Mo₄W₆₀ and one adatom, in 10.95 × 10.95 Å at 109°, and is 22.2 Å high. It was cut from the bcc crystal (a = 3.162 Å in r²SCAN+rVV10), with close-packed rows along x, and its lowest 32 atoms are held. The added element's arrangement is a chosen model, p(2×2), and wasn't compared with others, such as mixed, clustered or misfitted ones. The clean slab was relaxed in each semilocal method, also from one random shake, which found nothing lower by over 0.02 eV. No other reconstruction was tried, whatever the real face does.", "method": {"r²SCAN+rVV10": "Plane-wave PAW in the DFT code, with a cutoff of 450 eV (the middle of a smooth one), 3 × 3 k-points centred on Γ, Gaussian smearing of 0.15 eV extrapolated to zero, and a dipole correction. Sites and saddles were run without spin, unless a test of each found a lower magnetic state. Each site and saddle is converged to 0.03 eV/Å on DFT's own forces, and each saddle's DFT curvature along its path is negative or nearly zero, unless a doubt says otherwise. Forces had an SCF tolerance of 1e-6 eV an atom, which is looser than the default. Each energy had the default, and the program's search for lower electronic states.", "PBEsol": "Converged in the same way at its own lattice constant (-0.2%), with a cutoff of 420 eV. Its points began at r²SCAN+rVV10's, and it had no search of its own for other sites or paths.", "RPBE": "Converged in the same way at its own lattice constant (+1.1%), with a cutoff of 420 eV. Its points began at r²SCAN+rVV10's, and it had no search of its own for other sites or paths.", "search": "The learned potential PET-MAD-S v1.6.0 and then PET-OMat-S v1.0.0, corrected to this case's 20 r²SCAN+rVV10 points, proposed the structures. From 14 unlike places it found 2 sites and traced 3 paths between sites, and 5 exchanges with one surface atom, of which DFT followed the lowest if it came within about 0.6 eV of the hops. Every energy here is DFT's, but which sites a saddle joins, and the stability of each point in other directions, rest on that corrected potential. An exchange that DFT didn't follow can still end far below the adatom's lowest site.", "left_out": "The energies have no zero-point or thermal part, and no spin–orbit coupling. The cell is neutral, and the surface has no defects but those named."}, "known_errors": ["No measurement on a strained, capped, alloyed or partly covered metal was compared. Against 87 measured barriers on flat faces, mostly of metals, r²SCAN+rVV10's median error is 26% (0.08 eV), more often too high than too low, which misses our mark of 20%. Between cases that share an adatom or a substrate and differ by over 0.1 eV, it has the right order in 169 of 186 pairs, with a mean error of 47% of the mean difference. The measurements have errors too, and those of different laboratories sometimes differ severalfold. On the 67 that all three have, the median errors are 25% in r²SCAN+rVV10, 26% in PBEsol and 19% in RPBE.", "Against 26 measured adsorption energies of metal atoms, nearly all on metals, r²SCAN+rVV10's median error is 26% (0.53 eV; always guessing the measured median gives 15%), and it binds too strongly in 21. That misses our mark of 10%.", "A harder search from other starts, begun on another potential, was made for 24 random cases of this sort. It changed none of 31 barriers by over 0.03 eV, and 2 more had a value in only one of the searches. Rearranged structures are only met by chance, and it met one over 0.1 eV below the usual search's lowest in 1 of those cases. In one its lowest site was 1.6 eV (20%) higher.", "In 15 random cases on flat metals, two more layers with a finer k-mesh and more vacuum changed barriers by a mean of 0.01 eV (2% of their mean size) and at most 0.03 eV, and adsorption energies by a mean of 0.04 eV (1% or less of their mean size) and at most 0.14 eV. In 1 case the larger cell gave no barrier. In one more the two cells' lowest sites were unlike structures, 2.8 eV apart.", "In 11 random cases on flat metals, a wider cell changed barriers by a mean of 0.01 eV (3% of their mean size) and at most 0.07 eV, and adsorption energies by a mean of 0.04 eV (1% of their mean size) and at most 0.11 eV. In one more the two cells' lowest sites were unlike structures, 1.1 eV apart."], "meanings": "An adsorption energy is from the clean slab and the free atom, and is negative where the atom binds. A barrier for hopping is the highest saddle on the lowest route that was found from the adatom's lowest site to a copy of it, less that site's energy. A structure counts as rearranged, and not as a site, if an atom of the slab has left its place, or if the adatom lies over 2 Å below where it would touch the slab from above (by covalent radii).", "energies_eV": {"barrier for hopping, in the easiest direction": {"r²SCAN+rVV10": 0.817, "PBEsol": 0.806, "RPBE": 0.767}, "adsorption energy": {"r²SCAN+rVV10": -5.217, "PBEsol": -6.196, "RPBE": -5.028}}, "agreement_between_methods": ["The barrier for hopping spans 0.050 eV among these 3 methods, or 6% of their mean size.", "The adsorption energy spans 1.168 eV among these 3 methods, or 21% of their mean size.", "They agree on the sign of each energy that more than one of them gives."], "rates_per_second": {"about": "At 25, 100, 250 and 400 °C, for crossing one copy of that saddle from the site that its barrier counts from, by transition-state theory with no tunnelling or recrossing. Every method takes r²SCAN+rVV10's prefactors, which treat the adatom alone, on a held slab, as a quantum harmonic oscillator. The prefactors haven't been checked against measurements, and an error of 0.1 eV in a barrier changes a rate 49-fold at 25 °C and 5.6-fold at 400 °C.", "hopping, in the easiest direction": {"prefactor": "2.2e12, 2.2e12, 2.2e12, 2.2e12 (from vibrations of 1.9, 4.5 and 7.5 THz at the site, and 4.0 and 7.4 THz across the saddle)", "r²SCAN+rVV10": "3.4e-2, 2.0e1, 2.9e4, 1.7e6", "PBEsol": "5.2e-2, 2.8e1, 3.7e4, 2.0e6", "RPBE": "2.4e-1, 9.5e1, 8.9e4, 3.9e6", "fastest_over_slowest": "7, 4.7, 3, 2.4"}}, "routes_in_r²SCAN+rVV10": {"barrier for hopping, in the easiest direction": "Routes of this height span the whole plane. On the corrected potential one of them has 2 moves, of 2.8 and 2.7 Å, and advances by (-1.8, 5.2) Å."}, "sites_and_saddles_in_r²SCAN+rVV10": {"lowest site": {"place": "a long bridge (the lattice's own site)", "nearest_neighbours_A": "2 W at 2.44, 1 W at 2.72", "height_over_the_clean_slab's_outermost_atom_A": 1.82, "most_displaced_atom_of_the_slab": "W, by 0.10 Å", "adatom's_Bader_charge_e": -0.11, "adatom's_Hirshfeld_moment_muB": 0.0, "change_in_the_work_function_eV": -0.49, "atoms_around_the_adatom_A": "Mo 0.00 0.00 0.00; W 1.03 1.24 -1.84; W -0.82 -1.38 -1.84; W -1.70 1.20 -1.74; Mo 1.89 -1.34 -1.73; W 0.10 -0.07 -4.02"}, "saddle of the hop": {"energy_over_the_lowest_site_eV": 0.817, "place": "a short bridge", "nearest_neighbours_A": "1 Mo at 2.34, 1 W at 2.39", "height_over_the_clean_slab's_outermost_atom_A": 1.84, "most_displaced_atom_of_the_slab": "W, by 0.09 Å", "adatom's_Bader_charge_e": -0.03, "adatom's_Hirshfeld_moment_muB": 0.0, "change_in_the_work_function_eV": -0.44, "adatom's_rough_share_of_the_motion_along_the_path": 0.97, "atoms_around_the_adatom_A": "Mo 0.00 0.00 0.00; Mo 1.42 0.02 -1.86; W -1.48 -0.02 -1.87; W 0.42 2.52 -1.80; W -0.46 -2.52 -1.79; W 2.28 -2.57 -1.83; W -2.32 2.58 -1.82"}, "other site 1": {"energy_over_the_lowest_site_eV": 0.084, "place": "a long bridge (the lattice's own site)", "nearest_neighbours_A": "1 Mo at 2.41, 1 W at 2.44, 2 W at 2.79", "height_over_the_clean_slab's_outermost_atom_A": 1.81, "most_displaced_atom_of_the_slab": "W, by 0.12 Å", "adatom's_Bader_charge_e": -0.09, "adatom's_Hirshfeld_moment_muB": 0.0, "change_in_the_work_function_eV": -0.49, "atoms_around_the_adatom_A": "Mo 0.00 0.00 0.00; Mo -0.91 -1.29 -1.82; W 0.94 1.32 -1.83; W -1.78 1.28 -1.73; W 1.80 -1.25 -1.73; W 0.01 0.02 -4.00"}}, "clean_surface": {"work_function_eV": {"r²SCAN+rVV10": 4.9, "PBEsol": 4.84, "RPBE": 4.59}, "top_layer's_d_band_centre_from_the_Fermi_level_eV": {"r²SCAN+rVV10": {"Mo": -0.17, "W": -0.02}}}, "free_atom": {"moment_muB": {"r²SCAN+rVV10": 6.0, "PBEsol": 6.0, "RPBE": 6.0}}, "run_times": ["r²SCAN+rVV10 relaxation of a bulk metal in the DFT code (1 atoms): 9 s on 8 vCPUs (AMD EPYC).", "r²SCAN+rVV10 relaxation of a clean slab (64 atoms): 405 s on 16 vCPUs (AMD EPYC).", "search for sites and paths on the learned potential PET-MAD-S v1.6.0 (65 atoms): 268 s on 8 vCPUs (Intel Xeon).", "r²SCAN+rVV10 single points that steer the search in the DFT code, 4 runs (65 atoms): 155 to 516 s each on 16 vCPUs (AMD EPYC, Intel Xeon).", "search for sites and paths on the learned potential PET-OMat-S v1.0.0, corrected to the DFT points so far, 3 runs (65 atoms): 104 to 349 s each on 8 vCPUs (AMD EPYC).", "r²SCAN+rVV10 points that settle a minimum, and its search for lower states, in the DFT code, 2 runs (65 atoms): 689 to 1,135 s each on 16 vCPUs (AMD EPYC 9755, Intel Xeon).", "r²SCAN+rVV10 points that settle a saddle, and its search for lower states, in the DFT code, 2 runs (65 atoms): 697 to 828 s each on 16 vCPUs (Intel Xeon).", "r²SCAN+rVV10 single point of a clean slab, with the search for lower states, in the DFT code (64 atoms): 866 s on 16 vCPUs (AMD EPYC 9755).", "r²SCAN+rVV10 states of a free atom in the DFT code (1 atoms): 25 s on 8 vCPUs (AMD EPYC).", "r²SCAN+rVV10 single points for the adatom's vibrations in the DFT code, 2 runs (65 atoms): 180 to 340 s each on 16 vCPUs (AMD EPYC, Intel Xeon 6975P-C).", "PBEsol relaxation of a bulk metal in the DFT code (1 atoms): 8 s on 8 vCPUs (AMD EPYC).", "PBEsol relaxation of a clean slab, 2 runs (64 atoms): 28 to 292 s each on 16 vCPUs (AMD EPYC).", "PBEsol single point of a clean slab, with the search for lower states, in the DFT code (64 atoms): 175 s on 16 vCPUs (AMD EPYC 9R45).", "PBEsol states of a free atom in the DFT code (1 atoms): 10 s on 8 vCPUs (AMD EPYC).", "PBEsol points that settle a minimum, and its search for lower states, in the DFT code, 2 runs (65 atoms): 215 to 466 s each on 16 vCPUs (AMD EPYC, Intel Xeon).", "PBEsol points that settle a saddle, and its search for lower states, in the DFT code, 2 runs (65 atoms): 287 to 534 s each on 16 vCPUs (AMD EPYC, Intel Xeon).", "RPBE relaxation of a bulk metal in the DFT code (1 atoms): 7 s on 8 vCPUs (AMD EPYC).", "RPBE relaxation of a clean slab, 2 runs (64 atoms): 27 to 225 s each on 16 vCPUs (AMD EPYC).", "RPBE single point of a clean slab, with the search for lower states, in the DFT code (64 atoms): 332 s on 16 vCPUs (AMD EPYC).", "RPBE states of a free atom in the DFT code (1 atoms): 9 s on 8 vCPUs (AMD EPYC).", "RPBE points that settle a minimum, and its search for lower states, in the DFT code, 2 runs (65 atoms): 328 to 473 s each on 16 vCPUs (AMD EPYC, Intel Xeon).", "RPBE points that settle a saddle, and its search for lower states, in the DFT code, 2 runs (65 atoms): 231 to 234 s each on 16 vCPUs (AMD EPYC)."]}